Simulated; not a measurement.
{"formula": "ZrTaCo2Ir2Zn2", "space_group": "P-4m2", "property": "plasma frequency and Fermi velocity", "method": {"name": "r²SCAN", "program": "The DFT code and BoltzTraP2 26.3.1", "known_error": "In our tests on 28 metals, its plasma frequencies missed the measured ones by 13% in the median and were mostly too high, most of all in the magnets Fe and FeSn, at 1.7 and 2.6 times the measured."}, "notes": ["BoltzTraP2 interpolated the bands from 288 irreducible k-points. The sums over the Fermi surface are at 300 K, without spin–orbit coupling. The plasma frequency is Drude's, unscreened. All electrons are taken to have one mean free path λ, which isn't calculated. Correlations that make electrons heavier are left out.", "These are the figures of the magnetic order that is given, and can change much with that order.", "The remaining notes are on the crystal's structure and ground state.", "r²SCAN puts the magnetic metals Cr, Fe and Co too low in energy beside many of their compounds, so one that has been made can seem unstable, most of all where that element is among its competing phases.", "r²SCAN can give a metal moments that are too large, or that the real one lacks, and can choose the wrong order."], "structure": {"cell": {"a": 4.346, "c": 6.149}, "sites": [["Zr", "1a", 0, 0, 0], ["Ta", "1c", 0.5, 0.5, 0.5], ["Co", "2g", 0, 0.5, 0.2597], ["Ir", "2g", 0, 0.5, 0.7391], ["Zn", "1b", 0.5, 0.5, 0], ["Zn", "1d", 0, 0, 0.5]], "relaxed_in": "r²SCAN", "starting_structure": "a calculated one from the Open Quantum Materials Database"}, "values": {"plasma_frequency_eV": 3.81, "rms_fermi_velocity_1e5_m_per_s": 5.5, "resistivity_times_mean_free_path_1e-16_ohm_m2": 19.1, "lowest_plasma_frequency_eV": 3.52, "highest_plasma_frequency_eV": 3.95, "resistivity_times_mean_free_path_along_best_axis_1e-16_ohm_m2": 18.5, "resistivity_times_mean_free_path_along_worst_axis_1e-16_ohm_m2": 20.2}, "ground_state": {"method": "r²SCAN", "program": "dft", "energy_above_hull_meV_per_atom": 38, "magnetic_order": "antiferromagnetic"}, "notes_on_the_results": {"notes": ["The plasma frequency is 3.95 eV in the ab plane and 3.52 along c, with a root mean square of 3.81. On their own k-mesh, these sums have 0.27 states per eV and atom at the Fermi level.", "The resistivity times λ is 18.5 × 10⁻¹⁶ Ω m² in the ab plane and 20.2 along c, with a harmonic mean of 19.1."]}, "run_times": {"this_property": ["r²SCAN single point with band energies, 3 runs (8 atoms, 720 k-points, spin-polarised): from 23 s (bands at 123 k-points) to 43 s (bands at 320 k-points) on 16 vCPUs (AMD EPYC), summing to 1.7 min.", "BoltzTraP2, band interpolation and Boltzmann transport, 2 runs (8 atoms, 10 bands): 8 s (123 irreducible k-points) and 8 s (288 irreducible k-points) on 4 vCPUs (AMD EPYC).", "Together these used 29 vCPU-minutes."]}}